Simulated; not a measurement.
{"formula": "Ag2SnTeS2", "space_group": "Cmc2_1", "property": "surface energy and band edges", "of": {"face": "(1 0 0)", "termination": "Ag, with S at 0.21 Å beneath it as cut"}, "method": {"name": "r²SCAN+rVV10 on a slab, with HSE06 for the band edges that are marked so", "program": "dft", "known_error": "In our tests on ten faces, ionisation energies were on average 0.4 eV off in HSE06 and 0.8 in r²SCAN, and up to 1.1 and 1.7 too low (MgO), and seven faces' affinities 0.3 and 0.4 eV off on average, and up to 0.9 and 1.2; the surface energy is untested."}, "notes": ["The cut breaks 7.7 Ag–S (2.53 Å) bonds per nm², for the two new faces together.", "The slab is bare and stoichiometric. A learned potential (PET-OMat) chose its cut and starting positions, from which r²SCAN+rVV10 relaxed it, with its middle held. A reconstruction may have been missed.", "The values leave out spin–orbit coupling.", "The remaining notes are on the crystal's structure and ground state.", "r²SCAN+rVV10 puts Cu's and Ag's filled d levels too high, so such a compound's gap is typically 0.6 to 1.1 eV too narrow, and can close."], "caution": "Some of these results are doubtful; see the notes after them.", "structure": {"cell": {"a": 12.358, "b": 7.323, "c": 7.091}, "sites": [["Ag", "8b", 0.1831, 0.1474, 0], ["Sn", "4a", 0, 0.3117, 0.4404], ["Te", "4a", 0, 0.3203, 0.8373], ["S", "8b", 0.1658, 0.1672, 0.3528]], "relaxed_in": "r²SCAN+rVV10", "starting_structure": "a calculated one from the Alexandria database", "slab": {"atoms": 36, "thickness_A": 18.5, "surface_cell": {"a": 7.09, "b": 7.32, "gamma": 90.0}}}, "values": {"surface_energy_J_per_m2": 0.33, "ionisation_energy_eV": 5.32, "electron_affinity_eV": 4.8, "ionisation_energy_hse06_eV": 5.7, "electron_affinity_hse06_eV": 4.59, "gap_at_face_eV": 0.52, "tensile_surface_stress_averaged_over_directions_N_per_m": -0.4, "outer_atoms_move_out_from_slab_middle_A": {"Ag": -0.48}}, "ground_state": {"method": "r²SCAN+rVV10", "program": "dft", "energy_above_hull_meV_per_atom": 79, "magnetic_order": "none"}, "notes_on_the_results": {"notes": ["Relaxing moves Ag atoms by up to 1.1 Å, so the values are of a face that has rearranged, and may no longer end as it was cut."]}, "run_times": {"this_property": ["The learned potential PET-OMat, first guess at the structure, which DFT may not use (12 atoms): 10 s on 4 vCPUs (AMD EPYC).", "The learned potential PET-OMat, screening and relaxations of candidate slabs, 3 runs (at most 128 atoms): from 52 s (1 face) to 3.9 min (12 faces) on 16 vCPUs, summing to 5.8 min.", "r²SCAN+rVV10 relaxation in a fixed cell, 7 runs (cell with vacuum): from 20 s (24 atoms, 16 k-points, 6 steps) to 1.8 min (36 atoms, 16 k-points, 4 steps) on 16 vCPUs, summing to 6.2 min.", "r²SCAN+rVV10 single point, 8 runs (cell with vacuum): from 23 s (36 atoms, 16 k-points) to 98 s (60 atoms, 12 k-points) on 16 vCPUs (Intel Xeon), summing to 5.0 min.", "r²SCAN+rVV10 single point, 5 runs: from 35 s (24 atoms, 9 k-points, cell with vacuum) to 62 s (12 atoms, 120 k-points) on 4 vCPUs (Intel Xeon), summing to 3.9 min.", "r²SCAN+rVV10 single point with band energies, 3 runs (cell with vacuum): from 28 s (36 atoms, 16 k-points, bands at 16 k-points) to 3.6 min (60 atoms, 12 k-points, bands at 14 k-points) on 16 vCPUs, summing to 5.2 min.", "r²SCAN+rVV10 single point with band energies, 2 runs (12 atoms, bands at 1 k-point): 27 s (64 k-points) and 29 s (60 k-points) on 4 vCPUs (Intel Xeon).", "HSE06 single point with band energies (12 atoms, 60 k-points, bands at 1 k-point): 21 s on 16 vCPUs (AMD EPYC).", "HSE06 single point, 3 runs (cell with vacuum): from 78 s (36 atoms, 6 k-points) to 2.7 min (24 atoms, 9 k-points) on 16 vCPUs, summing to 5.5 min.", "Together these used 7.8 vCPU-hours.", "These runs were for 4 cuts of its faces together."]}}